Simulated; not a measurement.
{"formula": "LaYSc2", "space_group": "Amm2", "property": "plasma frequency and Fermi velocity", "method": {"name": "r²SCAN", "program": "The DFT code and BoltzTraP2 26.3.1", "known_error": "In our tests on 28 metals, its plasma frequencies missed the measured ones by 13% in the median and were mostly too high, most of all in the magnets Fe and FeSn, at 1.7 and 2.6 times the measured."}, "notes": ["BoltzTraP2 interpolated the bands from 242 irreducible k-points. The sums over the Fermi surface are at 300 K, without spin–orbit coupling, averaged over magnetic domains. The plasma frequency is Drude's, unscreened. All electrons are taken to have one mean free path λ, which isn't calculated. Correlations that make electrons heavier are left out.", "These are the figures of the magnetic order that is given, and can change much with that order.", "The remaining notes are on the crystal's structure and ground state.", "r²SCAN can give a metal moments that are too large, or that the real one lacks, and can choose the wrong order."], "caution": "The crystal's structure or ground state is in some doubt; see the notes after the results.", "values": {"plasma_frequency_eV": 1.83, "rms_fermi_velocity_1e5_m_per_s": 1.99, "resistivity_times_mean_free_path_1e-16_ohm_m2": 32.5, "lowest_plasma_frequency_eV": 1.46, "highest_plasma_frequency_eV": 2.21, "resistivity_times_mean_free_path_along_best_axis_1e-16_ohm_m2": 23.2, "resistivity_times_mean_free_path_along_worst_axis_1e-16_ohm_m2": 46.1}, "structure": {"cell": {"a": 5.414, "b": 3.461, "c": 13.033}, "sites": [["La", "2a", 0, 0, 0], ["Y", "2b", 0.5, 0, 0.3338], ["Sc", "2a", 0, 0, 0.732], ["Sc", "2b", 0.5, 0, 0.6079]], "relaxed_in": "r²SCAN", "starting_structure": "a calculated one from the Alexandria database"}, "ground_state": {"method": "r²SCAN", "program": "dft", "energy_above_hull_meV_per_atom": 71, "magnetic_order": "antiferromagnetic"}, "notes_on_the_results": {"notes": ["The plasma frequency is 2.21 eV along b, 1.72 along a and 1.46 along c, with a root mean square of 1.83. On their own k-mesh, these sums have 0.98 states per eV and atom at the Fermi level.", "The resistivity times λ is 23.2 × 10⁻¹⁶ Ω m² along b, 36.3 along a and 46.1 along c, with a harmonic mean of 32.5.", "The remaining notes are on the crystal's structure and ground state.", "In its magnetic order, a distortion strains the crystal by up to 0.3% and shifts atoms by up to 0.01 Å, which is averaged out in the structure that is given."]}, "run_times": {"this_property": ["r²SCAN single point with band energies, 3 runs (8 atoms, 1,152 k-points, spin-polarised): from 97 s (bands at 95 k-points) to 2.3 min (bands at 320 k-points) on 16 vCPUs (AMD EPYC), summing to 6.1 min.", "BoltzTraP2, band interpolation and Boltzmann transport, 2 runs (8 atoms, 18 bands): 5 s (95 irreducible k-points) and 6 s (242 irreducible k-points) on 4 vCPUs (AMD EPYC).", "Together these used 98 vCPU-minutes."]}}